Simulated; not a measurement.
{"formula": "Sr3Ni4Ir2", "space_group": "C2/m", "property": "Bader charges", "method": {"name": "r²SCAN, with Bader's analysis of the density", "program": "our DFT code", "known_error": "In our tests on over 100 crystals, our DFT code's and VASP's mean charges of an element differed by 0.01 e in the median, and by about 0.3 e at most, in perchlorates, where our DFT code's match a calculation with all the electrons."}, "notes": ["Sites are numbered by element in the order of the structure's list, and are given only where an element's atoms differ by 0.05 e or more.", "A Bader charge is not an oxidation state: in a salt it's usually smaller, and in an alloy it also counts how the atoms share the space.", "Our own script averages the atoms' charges, and gives any maximum of the density on a bond between two like atoms of a non-metal or metalloid to those atoms.", "Electrons between the atoms, as in an electride, count as an atom's unless the density has a maximum there.", "The values leave out spin–orbit coupling."], "caution": "The crystal's structure or ground state is in some doubt; see the notes after the results.", "values": {"mean_charges_e": {"Sr": 1.31, "Ni": -0.38, "Ir": -1.2}, "charges_of_unlike_sites_e": {"Sr1": 1.36, "Sr2": 1.29, "Ni1": -0.52, "Ni2": -0.25}, "mean_basin_volumes_Å3": {"Sr": 19.1, "Ni": 17.0, "Ir": 27.5}}, "structure": {"cell": {"a": 10.621, "b": 4.224, "c": 8.307, "beta": 104.82}, "sites": [["Sr", "2a", 0, 0, 0], ["Sr", "4i", 0.3729, 0, 0.6225], ["Ni", "4i", 0.0889, 0, 0.6445], ["Ni", "4i", 0.2445, 0, 0.9168], ["Ir", "4i", 0.3291, 0, 0.2229]], "relaxed_in": "r²SCAN", "starting_structure": "a calculated one from the Alexandria database"}, "ground_state": {"method": "r²SCAN", "program": "our DFT code", "energy_above_hull_meV_per_atom": 33, "magnetic_order": "antiferromagnetic", "kind_of_order_is_decided_in_this_method": false}, "notes_on_the_results": {"notes": ["The remaining notes are on the crystal's structure and ground state.", "The magnetic order is undecided, since the lowest states are too close to rank with confidence. DFT often gives a metal weak moments that the real one lacks, so this one's may not be real."]}, "run_times": {"this_property": ["Our DFT code, r²SCAN single point with Bader charges (18 atoms, 288 k-points, spin-polarised): 68 s on 16 vCPUs (AMD EPYC)."]}}